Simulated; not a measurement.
{"formula": "Cs2Zn3SiAs4", "space_group": "C222", "property": "orbital make-up of the electronic states", "method": {"name": "r²SCAN+rVV10, with Löwdin's projections of the states", "program": "our DFT code", "known_error": "In our tests on 61 crystals, our DFT code and VASP agreed within 0.05 eV on a centre and 1 point on a share nine times in ten, but another choice of orbitals often changes a share by 10 to 60% of itself, and typically moves a centre by 0.1 eV, or by 0.3 for an early metal's d and 0.7 for a metal's p."}, "notes": ["Our DFT code projects the states on free atoms' orbitals, made orthogonal by Löwdin's method, and our own script averages over energy, so counts and shares are approximate.", "A shell's centre is the mean energy of the middle 80% of its filled states, over all its element's atoms, and its marks are the means around their 10% and 90% points. Its count includes its share of the bonds, so a formally empty shell has one too.", "In our tests against measurement (in arXiv:1505.05245 and arXiv:2007.11150), r²SCAN put the d states of Zn and Cd 1.6 to 3.2 eV too high.", "Energies are from the valence-band top, and states are counted down to −17 eV. A shell may have gaps between its marks, so its centre is a mean and needn't be a level. Weight in a distant band can pull a mark far out, and the centre too.", "The shares of the highest filled and the lowest empty state are means over any states that are degenerate with them. Those within 0.3 eV can differ, since a flatter band nearby can outweigh that state.", "The empty d shell of Cs isn't projected on, so the other atoms' shares take in part of that weight.", "These states are calculated without spin–orbit coupling, which would split Cs 5p."], "caution": "Some of these results are doubtful; see the notes after them.", "values": {"filled_shells": {"Cs 5p": {"electrons_per_atom": 6.0, "centre_eV": -9.23, "lower_mark_eV": -9.7, "upper_mark_eV": -8.7}, "Zn 3d": {"electrons_per_atom": 10.0, "centre_eV": -7.21, "lower_mark_eV": -7.6, "upper_mark_eV": -6.8}, "Si 3p": {"electrons_per_atom": 2.5, "centre_eV": null, "lower_mark_eV": null, "upper_mark_eV": -2.3}, "As 4s": {"electrons_per_atom": 1.8, "centre_eV": -10.36, "lower_mark_eV": -12.4, "upper_mark_eV": -4.9}, "As 4p": {"electrons_per_atom": 4.3, "centre_eV": -2.48, "lower_mark_eV": -6.2, "upper_mark_eV": -0.6}}, "shares_within_0.3_eV_of_the_valence_band_top_percent": {"As 4p": 91, "Zn 3d": 3, "the rest": 5}, "shares_within_0.3_eV_of_the_conduction_band_bottom_percent": {"As 4p": 14, "Si 3p": 1, "Zn 3d": 1, "As 4s": 1, "the rest": 84}, "shares_of_the_highest_filled_state_percent": {"As 4p": 93, "Zn 3d": 3, "the rest": 4}, "shares_of_the_lowest_empty_state_percent": {"As 4p": 10, "As 4s": 1, "Zn 3d": 1, "the rest": 88}}, "structure": {"cell": {"a": 5.771, "b": 15.145, "c": 5.755}, "sites": [["Cs", "4k", 0.25, 0.25, 0.2392], ["Zn", "2a", 0, 0, 0], ["Zn", "2b", 0, 0.5, 0], ["Zn", "2c", 0.5, 0, 0.5], ["Si", "2d", 0, 0, 0.5], ["As", "8l", 0.2347, 0.0977, 0.7337]], "relaxed_in": "r²SCAN+rVV10", "starting_structure": "a calculated one, made by putting other elements into a structure from the Materials Project or the Crystallography Open Database and relaxing it with the learned potential PET-OMat"}, "ground_state": {"method": "r²SCAN+rVV10", "program": "our DFT code", "energy_above_hull_meV_per_atom": 0, "magnetic_order": "none"}, "notes_on_the_results": {"notes": ["Part of Si 3p lies far down, among the s bands, which pull its lower mark down to −11.3 eV, and can pull its centre too, which comes out at −5.66 eV, so neither is given as a value.", "The highest energy at which Cs 5p holds most of the states is −8.73 eV, and the next band begins 0.60 eV above that.", "The rest of the states lies in shells that aren't named, such as most elements' outer s, or in no orbital, as between the atoms. At the conduction-band bottom it is so large that the named shells are a poor description. Most metals' empty p shells aren't projected on, so their neighbours' counts and shares take in part of that weight.", "The remaining notes are on the crystal's structure and ground state.", "In r²SCAN+rVV10, a gap as narrow as this crystal's is often half the real one, or less."]}, "run_times": {"this_property": ["Our DFT code, r²SCAN+rVV10 single point with density of states (10 atoms, 180 k-points, 1,210-point k-mesh for the density of states): 60 s on 16 vCPUs (Intel Xeon)."]}}